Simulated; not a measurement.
{"formula": "CdZn4Se5", "space_group": "R3m", "property": "barrier to an ion's migration", "of": {"ion": "Zn", "charge": 2, "mechanism": "vacancy", "path": "the easiest"}, "method": {"name": "r²SCAN in a supercell, on paths from nudged elastic bands in the learned potential PET-MAD", "program": "The DFT code, with UPET 0.3.1 and ASE 3.30 for the paths", "known_error": "For doubly charged ions in crystals without moments we have compared only four barriers with measurements, which plain r²SCAN missed by 0.1 to 0.3 eV, three of them too low."}, "notes": ["The barrier is the least energy, above the lowest form of one isolated vacancy, at which the hops that were found join into an endless path. The energy to make the vacancy, its binding to other defects, and zero-point motion are left out.", "The supercell has 70 atoms and repeats every 10.7 Å, with the crystal's lattice held. The vacancy is made by removing Zn²⁺, against a uniform background charge, so no polaron goes with it.", "The potential's own figures and the size corrections come from structures that the learned potential PET-MAD relaxed and DFT didn't. The potential was trained on r²SCAN, and has no notion of charge.", "Each energy has its own size correction, for the strain between the defect and its periodic copies, which the potential finds in a cell of 280 atoms. By a sum over point charges, the charge's interaction with its copies makes the barrier too high by about 1.0 eV divided by the static permittivity, which wasn't calculated.", "An element's sites are numbered in the order in which the structure lists them.", "The search follows a limited number of forms and hops, and can miss a lower path.", "Fixed settings of the search for hops, unless a run says otherwise: BFGS relaxes the defect's forms to 0.015 eV/Å or for 150 steps, whichever comes first. Each hop is first relaxed halfway along, in up to 5 of the roomiest ways past the atoms in between. Only hops that may bear on a barrier, and a few more, get a band, by one of those ways. Another way gets one only if its middle lies below that band's top, so a lower way can be missed. A band starts with 5 to 9 images between its ends, and has springs of 1 eV/Å² and the improved tangent. FIRE moves it to 0.3 eV/Å or for 25 steps, and then, with its top image climbing and looser limits for the others, to 0.04 eV/Å or for 80 steps. A band that passes a resting place is split there. A top image that hasn't settled is then moved on its own, by BFGS. A hop is given up if its ends relax to other places, if over 0.12 eV/Å is left on its top image, or if an atom jumps over 2.2 Å between images. In a larger cell BFGS relaxes each form and saddle to 0.01 eV/Å or for 110 steps, with a saddle kept from moving along its unstable mode, or along its band if none is found. It counts as lost there if its fastest atom's distance to one of its 4 nearest neighbours changes by over 0.3 Å. Any band still running 120 minutes into the search is stopped, and so is any relaxation at 180 minutes.", "Fixed settings of the denser bands in PET-MAD: up to 12 hops that still have no saddle, and may decide the easiest path or the barrier that was asked for, get such bands from two starts, and keep the lower. Those have 7 to 35 images between their ends, whatever number the run has set, and springs of 5 eV/Å². FIRE moves them whole for up to 250 steps, and only then do their top images climb, by BFGS. They are given up 220 minutes into the search, and in this potential the search's other two limits on time are 180 minutes longer than usual.", "Fixed settings of DFT's correction of a hop: it takes up to 10 quasi-Newton steps, which start from the potential's force constants and move no atom over 0.2 Å. They end once the next is predicted to change the energy by under 0.02 eV, or 0.06 after the last that is allowed, and that change is added. A saddle whose first forces reach 0.15 eV/Å (rms) is also tested by a step off it, if any step is left.", "The remaining notes are on the crystal's structure and ground state.", "The gap in r²SCAN is typically 20 to 30% too narrow, by our tests."], "caution": "The crystal's structure or ground state is in some doubt; see the notes after the results.", "structure": {"cell": {"a": 4.061, "c": 50.14}, "sites": [["Cd", "3a", 0, 0, 0], ["Zn", "3a", 0, 0, 0.1979], ["Zn", "3a", 0, 0, 0.4018], ["Zn", "3a", 0, 0, 0.5958], ["Zn", "3a", 0, 0, 0.7998], ["Se", "3a", 0, 0, 0.0526], ["Se", "3a", 0, 0, 0.2468], ["Se", "3a", 0, 0, 0.4507], ["Se", "3a", 0, 0, 0.6445], ["Se", "3a", 0, 0, 0.8487]], "relaxed_in": "r²SCAN", "starting_structure": "a calculated one from the Alexandria database"}, "values": {"barrier_eV": 1.27, "path_crosses_the_crystal": "in the ab plane", "hops_calculated_in_DFT": [{"between": "Zn2 and Zn2", "length_Å": 4.06, "direction": "along a", "saddle_above_the_lowest_form_eV": 1.27}, {"between": "Zn2 and Zn4", "length_Å": 4.0, "saddle_above_the_lowest_form_eV": 1.31}, {"between": "Zn3 and Zn3", "length_Å": 4.06, "direction": "along a", "saddle_above_the_lowest_form_eV": 1.39}, {"between": "Zn4 and Zn4", "length_Å": 4.06, "direction": "along a", "saddle_above_the_lowest_form_eV": 1.41}, {"between": "Zn4 and Zn1", "length_Å": 4.0, "saddle_above_the_lowest_form_eV": 1.44}, {"between": "Zn1 and Zn3", "length_Å": 4.0, "saddle_above_the_lowest_form_eV": 1.48}, {"between": "Zn1 and Zn1", "length_Å": 4.06, "direction": "along a", "saddle_above_the_lowest_form_eV": 1.51}], "energy_above_the_lowest_form_eV": {"Zn2": 0.0, "Zn4": 0.11, "Zn3": 0.25}, "neighbours_of_the_moving_ion": {"at_the_limiting_saddle": "3 Se at 2.33 to 2.68 Å, 2 more Se at 2.86 to 3.08 Å and 2 Zn at 3.09 to 3.25 Å", "nearest_other_atom_there": "Se at 3.75 Å", "nearest_Se_there_had_they_not_moved": "2.03 to 2.93 Å", "nearest_Se_when_it_is_on_its_lattice_site": "4 at 2.47 Å"}, "size_correction_in_the_barrier_eV": -0.06, "by_the_learned_potential_alone": {"barrier_eV": 1.29, "energies_along_the_limiting_hop_without_size_correction_eV": [0.0, 0.21, 0.61, 1.13, 1.35, 1.06, 0.5, 0.08, 0.0], "limiting_hop_bows_by_Å": 0.7}}, "ground_state": {"method": "r²SCAN", "program": "dft", "energy_above_hull_meV_per_atom": 17, "magnetic_order": "none"}, "notes_on_the_results": {"notes": ["As the potential relaxes it, without DFT, the vacancy is lowest at Zn2. It is 0.09 eV higher at Zn4, 0.15 eV higher at Zn3 and 0.15 eV higher at Zn1.", "For the lowest vacancy, 1 of the other forms and 2 of the other saddles, DFT's energy is that of a structure which the potential relaxed and DFT didn't, since DFT's forces on it were already small.", "On the potential's vacancy and saddle, r²SCAN found forces of 0.06 eV/Å (rms). Relaxing the saddle in r²SCAN moved atoms by up to 0.10 Å. That took 1 step for the saddle.", "Of 10 candidate hops, the potential has a finished band for 7. Those with no finished band include one from Zn2 to Zn4, of 5.70 Å, whose roughly relaxed middle lies at 1.90 eV.", "No barrier is given for all three directions, since Zn's sites don't join up in all three directions by hops of up to 6.3 Å, the longest that the search follows.", "In the supercell the potential has 1.35 eV for the saddle that limits its own easiest path, and on the same structures, with no atom moved, a second potential, PET-OMat, has 1.27 eV.", "The remaining notes are on the crystal's structure and ground state.", "Another structure of this formula, one from the Materials Project in space group I-4m2, lies 8 meV per atom below the crystal."]}, "run_times": {"this_property": ["The learned potential PET-MAD, relaxations and nudged elastic bands for a vacancy's hops, then single points of the smaller cell in PET-OMat (69 atoms, at least 7 paths, minima and saddles relaxed again with 279 atoms): 2.8 min on 16 vCPUs (Intel Xeon).", "The learned potential PET-MAD, finite-difference Hessian to precondition DFT's steps, 10 runs (69 atoms): 41 to 68 s each on 4 vCPUs (AMD EPYC), summing to 9.0 min.", "r²SCAN single point, 16 runs (69 atoms, 1 k-point, charged cell): 21 to 68 s each on 4 vCPUs (AMD EPYC), summing to 10 min.", "Together these used 2.0 vCPU-hours."]}}